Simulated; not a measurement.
{"formula": "NaCu2O2", "space_group": "Pnma", "property": "refractive index and optical absorption", "method": {"name": "r²SCAN by independent particles, moved to HSE06's gap, without excitons, local fields, phonons or spin–orbit coupling", "program": "dft", "known_error": "We have no test on magnets, and in our tests on 54 other crystals with direct gaps over 1.2 eV, it missed the refractive index measured below the gap by 3% on average."}, "notes": ["The onsets share the error of HSE06's gap. In our tests on nine magnetic oxides of copper, HSE06's gap was always wider than the measured one, by 1.4 eV on average.", "The remaining notes are on the crystal's structure and ground state.", "r²SCAN can choose the wrong magnetic order, or give one to a crystal that really has none."], "caution": "Some of these results are doubtful; see the notes after them.", "values": {"refractive_index_at_long_wavelengths": 2.23, "electronic_permittivity": 4.97, "refractive_index_at_589_nm": 2.39, "refractive_index_at_589_nm_by_polarisation": {"along a": 2.39, "along b": 2.66, "along c": 2.09}, "birefringence_at_long_wavelengths": 0.402, "birefringence_at_589_nm": 0.567, "abbe_number": null, "onset_of_direct_absorption_at_1_per_μm_eV": 2.78, "onset_above_band_gap_eV": 0.17, "onset_of_direct_absorption_at_10_per_μm_eV": 3.05, "direct_absorption_at_589_nm_per_μm": 0, "efficiency_of_an_ideal_solar_cell_0.5_μm_thick_by_direct_absorption_percent": 7.0}, "structure": {"cell": {"a": 6.137, "b": 2.929, "c": 13.158}, "sites": [["Na", "4c", 0.154, 0.25, 0.0767], ["Cu", "4c", 0.1057, 0.25, 0.7575], ["Cu", "4c", 0.1405, 0.25, 0.3877], ["O", "4c", 0.0714, 0.25, 0.6193], ["O", "4c", 0.1424, 0.25, 0.8971]], "relaxed_in": "r²SCAN", "starting_structure": "a calculated one from the Materials Project"}, "measured": ["The measured optical gap is 2.25 eV, for light polarised along the Cu²⁺ chains, between 7 and 300 K, by spectroscopic ellipsometry, on a single crystal, taken here to be of the form with space group Pnma (Matiks et al., arXiv:1109.4120, 2011).", "A measured optical gap includes the effect of vibrations, which usually narrow it, by as much as 1 eV in the widest gaps. The exciton's binding lowers it too, and only some calculations include that. It can lie above a calculated one where the gap is indirect or forbidden, or where it is read from a Tauc plot, which depends on the kind of transition that is assumed."], "ground_state": {"method": "r²SCAN", "program": "dft", "energy_above_hull_meV_per_atom": 0, "magnetic_order": "antiferromagnetic"}, "notes_on_the_results": {"notes": ["Every transition is moved up by 1.62 eV, which makes the least direct gap 2.61 eV, as in HSE06. That is also its band gap.", "The transition across r²SCAN's least direct gap is forbidden or nearly so: its Kane energy 2|p|²/m is under 0.01 eV. The first transition at that point whose mean Kane energy is 1 eV or more lies 1.43 eV higher.", "Some polarisation reaches 1 per μm at 2.75 eV, and at 2.87 eV all of them do, a spread of 0.12 eV. By axis, it is first reached at 2.75 eV along a, 2.80 eV along b and 2.87 eV along c. In between, the strongest absorption falls back to 1.9 per μm, at 2.86 eV.", "Up to 10 eV, the mean ε₂, smoothed, has peaks of 3.9 at 3.2 eV, 5.8 at 5.8 eV and 3.4 at 7.5 eV.", "The mean index rises by 0.1829 from 656 to 486 nm, for an Abbe number of 7.6, which doesn't count, since the crystal absorbs at or near those wavelengths.", "Sunlight (AM1.5G) offers 4.9 mA/cm² above the band gap of 2.61 eV, of which a film 500 nm thick on a mirror, with no reflection at its front, absorbs 3.3. With only the radiative loss of a perfect absorber with that gap, a film's efficiency would be 7.0%. That is as uncertain as the absorption near the edge.", "The shift exceeds the gap that it corrects, so the strength of the absorption near the edge is uncertain. Where that absorption is strong, the index is uncertain too, even at long wavelengths. In a magnet one shift for all transitions is crude, and those within an ion's own shell, which colour many such crystals, are missing. Its magnetic order, with its orbitals, has less symmetry than the given structure, and so adds to any difference between polarisations. Domains, or warmth, would average that part out.", "The order of its spins splits polarisations that the given structure makes alike, so the spread of the onsets is unsure, and the birefringence may owe something to that order.", "The remaining notes are on the crystal's structure and ground state.", "A non-collinear magnetic order, of which none was calculated, is likely to be lower.", "Without a U, the gap in r²SCAN of a compound with moments on an open d shell can be several times too narrow."]}, "run_times": {"this_property": ["HSE06 single point (80 atoms, 4 k-points, spin-polarised): 62 s on 32 vCPUs (AMD EPYC).", "r²SCAN single point with independent-particle optics (80 atoms, 64 k-points, 214 empty bands, spin-polarised): 5.1 h on 32 vCPUs (AMD EPYC).", "r²SCAN single point with independent-particle optics (80 atoms, 64 k-points, 1 k-point for the optics, 98 empty bands, spin-polarised): 7.4 min on 16 vCPUs (AMD EPYC).", "Together these used 165 vCPU-hours."]}}